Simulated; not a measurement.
{"property": "adsorption energy", "adsorbate": "HI", "adsorbate_name": "hydrogen iodide", "adsorbate_formula": "HI", "surface": "bare Ru(0001)", "series": ["Adsorption of the hydrogen halides on bare Ru(0001), changing the halogen", "Adsorption of HI on the close-packed faces of bare metals, changing the metal", "Adsorption of HI on the metals, nitrides and oxides that meet in selective deposition, changing the surface", "Adsorption of HI on Ru(0001), changing how the surface is ended"], "definition": "The energy of the slab with one adsorbate, less those of the relaxed clean slab and the free adsorbate, so that a negative one means binding. It has no zero-point, thermal or spin–orbit term.", "method": "Plane-wave PAW DFT, with a dipole correction and Gaussian smearing of 0.2 eV, extrapolated to none. r²SCAN+rVV10 relaxed the slabs at a cutoff of 570 eV with a shifted 2×2 mesh, and their energies are single points with a shifted 3×3 mesh. rev-vdW-DF2, vdW-DF2 and RPBE each relaxed the lowest structure and its references again, with no search of its own (so a looser form may be lower in it) and with the slab scaled to its own lattice, at 510 eV (570 for vdW-DF2). The free adsorbate is in a box, at Γ with 0.01 eV of smearing. The DFT code's cutoffs are the middle of a smooth edge, and its single points have its search for lower electronic states. The slab's runs have no spin.", "slab": "The slab was cut from the bulk crystal, with 4 atomic layers. The lowest 2 are held at the bulk's places. Its cell has 64 Ru, and one adsorbate on one side, which is 0.99 per nm².", "search": "The learned potential PET-MAD with D3 and another learned potential proposed poses from 208 starts and 24 further moves. DFT took a few steps in 11 trials, and went on to relax 5. The search was for the whole molecule, and didn't look for its reactions, whose products may lie much lower. Starts were put in contact, so a barrier may lie between the gas and a structure here.", "known_errors": "Against 16 measured energies of NH₃ and small organic molecules on Cu, Ag, Au and Pt, r²SCAN+rVV10 failed our check. It missed them by 0.22 eV on average (31% of their mean), always binding too strongly, and changes between like cases by 0.22 eV (42%). The other methods' errors in the energies were 11% in rev-vdW-DF2, 34% in vdW-DF2 and 55% in RPBE (4 cases). Against the RPA on its own structures, on Cu, Ru, Mo and TiN, r²SCAN+rVV10 bound molecules more strongly by 0.42 eV on average (44%, in 38 cases), and atoms and radicals by 0.45 eV (12%, in 17). rev-vdW-DF2 did so by 21% and 13%. In 70 random cases, two searches that were at least as thorough as this one differed by over 0.05 eV in five (by up to 1.2 eV, or about 50%), and in a sixth only one of them found a minimum with the molecule whole. So a lower structure is missed in a few per cent or more. In 25 cases, 1.3 to 2 times the area moved the energy by 0.02 eV on average (1%), and 0.19 at most. On ten metallic faces two more held layers moved CO's and O's energies by 0.06 eV on average (2%), and by 0.13 at most.", "adsorption_energy_eV": {"r²SCAN+rVV10": -0.88, "rev-vdW-DF2": -0.78, "vdW-DF2": -0.42, "RPBE": -0.22}, "agreement": "The 4 functionals agree on the sign. They span 0.66 eV, or 75% of r²SCAN+rVV10's value.", "lower_product_from_another_start": {"about": "So in r²SCAN+rVV10 the whole adsorbate is at best metastable. The barrier to this wasn't calculated and may be high, and other products may lie lower.", "binding": "It is split into I (bonded to the surface's Ru) and H (bonded to the surface's Ru). Within the adsorbate 1 I–H bond opened.", "energy_from_the_same_zero_eV": {"r²SCAN+rVV10": -3.5, "rev-vdW-DF2": -3.2, "vdW-DF2": -2.4, "RPBE": -2.5}}, "in_r²SCAN+rVV10": {"geometry": {"about": "A bond here is a distance within 0.4 Å of the sum of two covalent radii, or 0.3 Å with H.", "binding": "Its I is bonded to 1 Ru of the surface.", "bonds_to_the_surface": {"adsorbate I to surface Ru": {"ang": [2.67], "bond_index_ICOBI": [0.36]}}, "height_of_its_lowest_I_over_the_outermost_Ru_ang": 2.69, "its_most_changed_bonds_free_and_adsorbed_ang": {"I–H": [[1.612, 1.653]]}, "largest_move_in_the_slab_but_for_H_ang": {"Ru": 0.04}, "shortest_distance_to_its_periodic_images_ang": 9.51}, "parts_of_the_energy_eV": {"straining_the_slab": 0.05, "straining_the_adsorbate": 0.01, "joining_the_two_in_those_shapes": -0.94}, "rVV10's_term_within_the_whole_eV": -0.29, "bader_charges_e": {"net_on_the_adsorbate's_atoms": 0.11, "at_its_closest_bonds_before_and_after": {"adsorbate I": [0.06, 0.17], "surface Ru": [-0.06, -0.05]}}, "dipole_of_the_free_adsorbate_debye": 0.48, "work_function_clean_and_covered_eV": [5.15, 4.49], "d_band_centre_of_the_clean_site_from_the_fermi_level_eV": {"Ru": -1.59}, "vibrations": {"about": "Harmonic and unscaled. The slab is fixed but for atoms bonded to the adsorbate (unless 6.5 or more times as heavy as their partner), so some modes are partly the slab's. The zero-point change is with all of it fixed. The adsorbed list has only modes with over 12% of their kinetic energy on the adsorbate, so it may lack the I–Ru stretching against the surface, in which mostly the slab's lighter atom moves. Modes against the surface are rough, and those under 100 cm⁻¹ aren't listed.", "free_per_cm": [2319], "adsorbed_per_cm": [2017, 442], "change_of_zero_point_energy_on_adsorption_eV": 0.02}, "structure": {"about": "In Å, from the slab's nearest atom, with z along the outward normal.", "cell_ang": [[10.788, 0.0, 0.0], [-5.394, 9.343, 0.0], [0.0, 0.0, 23.0]], "adsorbate": ["I -0.27 0.18 2.65", "H 1.03 -0.60 3.30"], "nearest_atoms_of_the_slab": ["Ru 0.00 0.00 0.00", "Ru -1.39 2.36 -0.04", "Ru -2.74 0.02 -0.04", "Ru 1.35 -2.35 -0.04", "Ru 2.71 0.01 -0.05", "Ru 1.36 2.36 -0.04", "Ru -1.37 -2.36 -0.04", "Ru 4.03 -2.33 -0.04", "Ru -1.36 0.79 -2.10", "Ru 1.34 0.78 -2.09"]}}, "as_the_other_functionals_relaxed_it": {"rev-vdW-DF2": {"lattice_longer_by_percent": 0.5, "bond_from_its_I_to_Ru_ang": 2.68}, "vdW-DF2": {"lattice_longer_by_percent": 3.6, "bond_from_its_I_to_Ru_ang": 2.89}, "RPBE": {"lattice_longer_by_percent": 1.4, "bond_from_its_I_to_Ru_ang": 2.75}}, "orbital_levels_from_the_vacuum_eV": {"about": "An empty level within 1.2 eV of the vacuum is left out.", "r²SCAN+rVV10": {"free_adsorbate": {"highest_filled": -7.08, "lowest_empty": -1.46}}}, "runs_below": "They are those on the slab with its adsorbate, and any that ran out of memory. The references' had like inputs, and are left out with their warnings. The first steps were stopped after six on purpose, which the DFT code can call a failure.", "run_times": ["relaxations with a learned potential, and not DFT (66 atoms): 13 s on one shared H100.", "search for poses with the learned potential PET-MAD-S 1.6.0 and D3 (66 atoms): 248 s on 16 vCPUs (Intel Xeon).", "r²SCAN+rVV10 first steps from several poses in the DFT code, 4 runs (66 atoms): 139 to 489 s each on 8 vCPUs (AMD EPYC).", "r²SCAN+rVV10 relaxation, 5 runs (66 atoms): 53 to 395 s each on 8 vCPUs (AMD EPYC).", "r²SCAN+rVV10 forces at displaced structures, for vibrations, in the DFT code (66 atoms): 1,090 s on 8 vCPUs (AMD EPYC).", "r²SCAN+rVV10 single point, 2 runs (66 atoms): 263 to 463 s each on 8 vCPUs (AMD EPYC).", "rev-vdW-DF2 relaxation, 2 runs (66 atoms): 78 to 152 s each on 8 vCPUs (AMD EPYC).", "rev-vdW-DF2 single point, 2 runs (66 atoms): 81 to 93 s each on 8 vCPUs (AMD EPYC).", "vdW-DF2 relaxation, 2 runs (66 atoms): 97 to 183 s each on 8 vCPUs (AMD EPYC).", "vdW-DF2 single point, 2 runs (66 atoms): 77 to 135 s each on 8 vCPUs (AMD EPYC).", "RPBE relaxation, 2 runs (66 atoms): 58 to 164 s each on 8 vCPUs (AMD EPYC).", "RPBE single point, 2 runs (66 atoms): 59 to 65 s each on 8 vCPUs (AMD EPYC)."]}